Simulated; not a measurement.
{"formula": "Cu2CdSiTeS3", "space_group": "Cm", "property": "phonon spectrum", "method": {"name": "harmonic phonons by finite displacements in r²SCAN", "program": "The DFT code for the forces and phonopy 4.13 for the dynamical matrices, with our own scripts for the force constants, their interpolation and the sums", "known_error": "In our tests of r²SCAN on insulators without moments, the highest optical frequency at Γ, without any longitudinal shift, was typically 1.3% from the measured one (91 crystals) and the entropy at 298 K 1.2% (62), with nine in ten within about 6 and 4%, but one soft polar mode was 30% too low. Those tests had phonopy's usual interpolation, and not this one, which hasn't been tested against measurement. It's least sure for the softest sound waves, which it can make too stiff or too soft, and so for the displacements, above all in layers, chains or molecules."}, "notes": ["The force constants are from frozen waves at 6 distinct wavevectors, on a superlattice that is at least 11 Å across.", "The LO–TO splitting is from Born charges and ε∞ found by perturbation theory with r²SCAN.", "The optical frequencies at Γ are without the shift of the longitudinal modes.", "The sums over the modes are given whether or not the crystal survives to each temperature, and leave out anharmonicity and thermal expansion.", "An instability between the calculated wavevectors could be missed, as could a weak one to a uniform strain.", "The Debye temperature is that of a Debye spectrum with the same mean frequency, and can lie far from the usual one, which rests on the sound waves.", "Wavevectors q are in the reciprocal axes of the conventional cell. After ≡ comes the shortest equivalent one.", "The values leave out spin–orbit coupling.", "The remaining notes are on the crystal's structure and ground state.", "r²SCAN puts Cu's and Ag's filled d levels too high, so such a compound's gap is typically 0.6 to 1.1 eV too narrow, and can close."], "structure": {"cell": {"a": 7.997, "b": 7.938, "c": 6.551, "beta": 125.76}, "sites": [["Cu", "4b", 0, 0.2243, 0], ["Cd", "2a", 0.4897, 0, 0.4568], ["Si", "2a", 0.9613, 0, 0.4619], ["Te", "2a", 0.3454, 0, 0.7517], ["S", "2a", 0.8821, 0, 0.7249], ["S", "4b", 0.3495, 0.2834, 0.2149]], "relaxed_in": "r²SCAN", "starting_structure": "a calculated one from the Open Quantum Materials Database"}, "values": {"has_imaginary_modes": false, "highest_frequency_cm-1": 505, "optical_frequencies_at_gamma_cm-1": [54, 54, 76, 80, 102, 107, 138, 155, 159, 185, 187, 245, 248, 257, 275, 280, 281, 322, 417, 454, 482], "highest_longitudinal_frequency_at_gamma_cm-1": 505, "frequencies_at_zone_boundary_cm-1": {"q = (1/2, 1/2, 1/2)": [44, 51, 64, 71, 73, 84, 94, 96, 118, 136, 155, 161, 182, 194, 230, 255, 259, 274, 276, 280, 320, 424, 465, 491], "q = (1, 0, 1/2)": [45, 47, 55, 55, 63, 73, 90, 94, 125, 141, 161, 162, 192, 194, 229, 240, 255, 274, 276, 278, 328, 426, 470, 495], "q = (1/2, 1/2, 0)": [47, 55, 64, 68, 73, 89, 91, 99, 114, 137, 153, 160, 183, 188, 232, 251, 253, 274, 277, 285, 323, 429, 472, 481], "q = (1, 0, 0) ≡ (0, 1, 0)": [47, 49, 52, 57, 61, 71, 87, 90, 127, 136, 161, 163, 183, 186, 237, 249, 261, 268, 276, 290, 321, 435, 459, 497], "q = (0, 0, 1/2)": [48, 49, 58, 62, 68, 69, 89, 102, 111, 139, 160, 163, 188, 197, 236, 244, 257, 267, 276, 279, 322, 427, 463, 503]}, "dispersion_cm-1": {"(ζ, 0, 0)": {"ζ = 0": [0, 0, 0, 54, 55, 76, 80, 102, 107, 141, 157, 159, 185, 187, 248, 250, 257, 277, 280, 281, 326, 436, 454, 483], "ζ = 1/4*": [27, 29, 54, 56, 62, 75, 83, 101, 104, 142, 154, 160, 187, 187, 244, 248, 255, 277, 279, 280, 325, 436, 458, 483], "ζ = 1/2*": [42, 44, 55, 65, 73, 82, 95, 96, 107, 142, 152, 162, 187, 190, 239, 249, 252, 274, 276, 282, 324, 436, 463, 485], "ζ = 3/4*": [48, 48, 54, 64, 67, 77, 89, 90, 123, 139, 157, 163, 186, 186, 237, 249, 257, 270, 275, 287, 322, 435, 462, 493], "ζ = 1": [47, 49, 52, 57, 61, 71, 87, 90, 127, 136, 161, 163, 183, 186, 237, 249, 261, 268, 276, 290, 321, 435, 459, 497]}, "(0, ζ, 0)": {"ζ = 0": [0, 0, 0, 54, 56, 76, 80, 102, 107, 138, 155, 164, 187, 191, 245, 252, 261, 275, 280, 282, 322, 417, 482, 482], "ζ = 1/4*": [22, 30, 47, 54, 59, 76, 82, 98, 108, 139, 157, 164, 185, 187, 243, 247, 261, 276, 279, 286, 322, 419, 479, 484], "ζ = 1/2*": [39, 50, 56, 60, 69, 85, 86, 90, 111, 138, 160, 162, 179, 184, 236, 247, 262, 276, 279, 290, 322, 424, 472, 487], "ζ = 3/4*": [46, 55, 57, 58, 63, 77, 86, 91, 123, 137, 161, 163, 180, 185, 236, 248, 261, 271, 278, 290, 321, 431, 464, 493], "ζ = 1": [47, 49, 52, 57, 61, 71, 87, 90, 127, 136, 161, 163, 183, 186, 237, 249, 261, 268, 276, 290, 321, 435, 459, 497]}, "(0, 0, ζ)": {"ζ = 0": [0, 0, 0, 54, 54, 76, 81, 102, 107, 141, 158, 159, 185, 188, 246, 248, 257, 276, 281, 282, 324, 421, 454, 501], "ζ = 1/8*": [20, 20, 32, 55, 55, 75, 81, 101, 106, 141, 158, 160, 187, 188, 246, 246, 257, 276, 280, 280, 323, 422, 456, 501], "ζ = 1/4*": [37, 37, 53, 55, 61, 72, 84, 100, 105, 141, 160, 161, 188, 191, 242, 245, 257, 274, 277, 280, 323, 424, 459, 502], "ζ = 3/8*": [46, 46, 57, 59, 68, 69, 90, 103, 105, 140, 161, 162, 188, 195, 238, 244, 257, 269, 276, 280, 322, 426, 462, 503], "ζ = 1/2": [48, 49, 58, 62, 68, 69, 89, 102, 111, 139, 160, 163, 188, 197, 236, 244, 257, 267, 276, 279, 322, 427, 463, 503]}}, "density_of_states": {"bin_width_cm-1": 40, "percent_of_modes": [1, 22, 13, 9, 13, 4, 19, 3, 4, 0, 4, 4, 4]}, "mean_frequency_cm-1": 199, "mean_frequency_by_element_cm-1": {"Cu": 110, "Cd": 94, "Si": 360, "Te": 124, "S": 265}, "debye_temperature_of_the_mean_frequency_K": 382, "widest_gap_cm-1": 89, "branch_groups": [{"branches": 9, "range_cm-1": [0, 127], "kinetic_energy_percent": {"Cu": 47, "Cd": 25, "Te": 15}}, {"branches": 1, "range_cm-1": [136, 143], "kinetic_energy_percent": {"Cu": 57, "Te": 31}}, {"branches": 2, "range_cm-1": [152, 165], "kinetic_energy_percent": {"Te": 47, "Cu": 26, "Cd": 18}}, {"branches": 2, "range_cm-1": [178, 197], "kinetic_energy_percent": {"S": 48, "Si": 24, "Cu": 15}}, {"branches": 6, "range_cm-1": [228, 290], "kinetic_energy_percent": {"S": 86}}, {"branches": 1, "range_cm-1": [318, 328], "kinetic_energy_percent": {"S": 76, "Si": 18}}, {"branches": 1, "range_cm-1": [417, 437], "kinetic_energy_percent": {"Si": 62, "S": 35}}, {"branches": 2, "range_cm-1": [454, 505], "kinetic_energy_percent": {"Si": 61, "S": 39}}], "zero_point_energy_meV_per_atom": 37.0, "vibrational_free_energy_meV_per_atom": {"50 K": 36, "100 K": 32, "200 K": 12, "298 K": -17, "600 K": -150, "1000 K": -383}, "vibrational_entropy_J_per_K_mol_atoms": {"50 K": 4.8, "100 K": 12.4, "200 K": 24.5, "298 K": 33.1, "600 K": 49.7, "1000 K": 62.2}, "isochoric_heat_capacity_J_per_K_mol_atoms": {"50 K": 7.8, "100 K": 14.3, "200 K": 20.4, "298 K": 22.6, "600 K": 24.3, "1000 K": 24.7}, "isochoric_specific_heat_at_298_K_J_per_g_K": 0.368, "mean_on_site_force_constant_N_per_m": {"Cu": 56, "Cd": 83, "Si": 246, "Te": 150, "S": 151}, "rms_displacement_along_one_axis_at_298_K_Å": {"Cu": 0.131, "Cd": 0.126, "Si": 0.088, "Te": 0.099, "S": 0.098}, "rms_displacement_along_one_axis_at_0_K_Å": {"Cu": 0.054, "Cd": 0.046, "Si": 0.048, "Te": 0.038, "S": 0.051}, "rms_displacement_by_axis_at_298_K_Å": {"Cu": {"a": 0.13, "b": 0.13, "c": 0.13}, "Cd": {"a": 0.116, "b": 0.125, "c": 0.132}, "Si": {"a": 0.087, "b": 0.09, "c": 0.087}, "Te": {"a": 0.096, "b": 0.102, "c": 0.108}, "S": {"a": 0.098, "b": 0.099, "c": 0.095}}}, "ground_state": {"method": "r²SCAN", "program": "dft", "energy_above_hull_meV_per_atom": 58, "magnetic_order": "none"}, "notes_on_the_results": {"notes": ["For the interpolation, each force constant, apart from the dipoles' part, which is summed by Ewald's method, is shared among its pair's periodic images, with weights that fall as the seventh power of their distance, and the shares are then adjusted to meet Born and Huang's conditions of rotational invariance and zero stress. That leaves the modes at the superlattice's own wavevectors as they were calculated.", "The zone's boundary is listed only where a wave doubles the cell. The softest mode there has 56% of its kinetic energy on Cd, 24% on Te and 11% on Cu. Cd moves furthest.", "The dispersion's lines are in the reciprocal axes of the conventional cell, and run from Γ up to the wave that doubles the primitive cell. A point with * is interpolated, which is least sure for the lowest branches, and can make a real mode imaginary, or an imaginary one real. At ζ = 0 the longitudinal modes have their shift for that direction."]}, "run_times": {"this_property": ["r²SCAN single point, 29 runs (8 atoms, 128 k-points): 20 to 28 s each on 4 vCPUs (AMD EPYC), summing to 12 min.", "r²SCAN single point, 92 runs (16 atoms, 64 k-points): 13 to 26 s each on 16 vCPUs, summing to 27 min.", "r²SCAN DFPT permittivity and Born charges with their ground state (8 atoms, 128 k-points, 432-point k-mesh for the density and further k-points of its own for the field's response): 2.0 min on 16 vCPUs (AMD EPYC).", "phonopy, phonon spectrum and thermal properties from given force constants (8 atoms): 3 s on 4 vCPUs (AMD EPYC).", "phonopy, phonon spectrum and thermal properties from given force constants (8 atoms): 11 s on 1 vCPU (Intel Xeon).", "phonopy, phonon density of states from given force constants (8 atoms): 4 s on 1 vCPU (Intel Xeon).", "phonopy, phonon dispersion from given force constants (8 atoms): 1 s on 1 vCPU (Intel Xeon).", "Together these used 8.5 vCPU-hours."]}}